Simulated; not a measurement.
{"formula": "BaPd4Bi2", "space_group": "I4/mcm", "property": "orbital make-up of the electronic states", "method": {"name": "r²SCAN, with Löwdin's projections of the states", "program": "our DFT code", "known_error": "In our tests on 61 crystals, our DFT code and VASP agreed within 0.05 eV on a centre and 1 point on a share nine times in ten, but another choice of orbitals often changes a share by 10 to 60% of itself, and typically moves a centre by 0.1 eV, or by 0.3 for an early metal's d and 0.7 for a metal's p."}, "notes": ["Our DFT code projects the states on free atoms' orbitals, made orthogonal by Löwdin's method, and our own script averages over energy, so counts and shares are approximate.", "A shell's centre is the mean energy of the middle 80% of its filled states, over all its element's atoms, and its marks are the means around their 10% and 90% points. Its count includes its share of the bonds, so a formally empty shell has one too.", "Energies are from the Fermi level, and states are counted down to −12 eV, or −17 for Ba 5p, Bi 6s and Bi 6p. A shell may have gaps between its marks, so its centre is a mean and needn't be a level. Weight in a distant band can pull a mark far out, and the centre too.", "Densities of states are of both spins, and are converged to about 5%, except beside narrow peaks and in dips. Those at the Fermi level are averaged over about 0.1 eV, so beside a steep edge they take in its tail.", "The rest of the states lies in shells that aren't named, such as most elements' outer s, or in no orbital, as between the atoms. Most metals' empty p shells aren't projected on, so their neighbours' counts and shares take in part of that weight.", "The empty d shell of Ba is projected on for the shares, and not for the counts.", "The d shell of Ba is wide enough to take in part of the neighbours' states, so its weight at the Fermi level can be too high.", "These states are calculated without spin–orbit coupling, which would split Ba 5p and Bi 6p."], "values": {"filled_shells": {"Ba 5p": {"electrons_per_atom": 6.0, "centre_eV": -13.88, "lower_mark_eV": -14.1, "upper_mark_eV": -13.4}, "Pd 4d": {"electrons_per_atom": 9.5, "centre_eV": -2.74, "lower_mark_eV": -4.3, "upper_mark_eV": -1.3}, "Bi 6s": {"electrons_per_atom": 1.7, "centre_eV": -11.31, "lower_mark_eV": -12.0, "upper_mark_eV": -5.5}, "Bi 6p": {"electrons_per_atom": 3.5, "centre_eV": -3.37, "lower_mark_eV": -5.3, "upper_mark_eV": -0.5}}, "states_at_the_fermi_level_per_eV_per_atom": 0.56, "mean_states_per_eV_per_atom_in_ranges_from_the_fermi_level": {"−1.5 to 0 eV": 0.75, "−0.3 to 0 eV": 0.51, "0 to 0.3 eV": 0.56, "0 to 1.5 eV": 0.35}, "shares_at_the_fermi_level_percent": {"Pd 4d": 37, "Bi 6p": 35, "Ba 5d": 11, "Bi 6s": 5, "the rest": 12}, "states_at_the_fermi_level_per_eV_per_atom_of_its_element": {"Ba 5d": 0.44, "Pd 4d": 0.36, "Bi 6s": 0.095, "Bi 6p": 0.69}}, "structure": {"cell": {"a": 8.557, "c": 8.573}, "sites": [["Ba", "4a", 0, 0, 0.25], ["Pd", "16l", 0.1442, 0.6442, 0.1652], ["Bi", "8h", 0.3473, 0.8473, 0]], "relaxed_in": "r²SCAN", "starting_structure": "a calculated one from the Alexandria database"}, "ground_state": {"method": "r²SCAN", "program": "our DFT code", "energy_above_hull_meV_per_atom": 13, "magnetic_order": "none"}, "notes_on_the_results": {"notes": ["Within 1.5 eV of the Fermi level the density of states, per eV and atom and averaged over about 0.1 eV, is highest (1.66) at −1.45 eV. Within 1.5 eV of the Fermi level it is lowest (0.19) at +1.15 eV."]}, "run_times": {"this_property": ["Our DFT code, r²SCAN single point with density of states, 2 runs (14 atoms, 6×6×6 k-mesh, 11×11×11 k-mesh for the density of states): 37 to 42 s each on 16 vCPUs (AMD EPYC).", "Of these, the runs added for the analysis of the shells (methods run: r²SCAN) used 11 vCPU-minutes.", "Of these, the runs added for the analysis of the Fermi level (methods run: r²SCAN) used 9.9 vCPU-minutes.", "A calculation may also rest on runs that weren't added for it."]}}